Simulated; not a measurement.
{"formula": "CsAs2Se3", "space_group": "Pnma", "property": "point defect", "of": {"defect": "F on Se's site", "site": ["Se", "8d", 0.1151, 0.5117, 0.3372]}, "method": {"name": "HSE06 supercell at one k-point, with the atoms held where r²SCAN+rVV10 left them after a search in PBEsol, and corrected for its size", "program": "VASP 6.6.1, with our DFT code for the band gap and the permittivities, and pydefect 0.10.1 for the correction"}, "notes": ["Charges from +1 to −1 were calculated, in a supercell of 96 atoms whose images lie 14.9 Å apart. There, at one mean-value k-point, away from Γ, VASP relaxed 13 defect structures with PBEsol, and then, with r²SCAN+rVV10, the best at each charge that the defect held. A relaxation stops, often at its first step in the second functional, once it is predicted to gain under 4 meV more in the first or 8 meV in the second, and that gain is counted. One that runs out of steps may have up to 50 meV left. The size correction (after Kumagai and Oba) uses a static permittivity of 10.2 to 16.5 by axis. Of three sites it is on the one that is lowest at a charge of +1, by 0.14 and 0.22 eV in PBEsol. Its other charges were started only there, and on another site its levels may differ. Of the four sites that Se has, only three were calculated.", "Only the nearest neighbours are listed, so longer bonds may be left out.", "The remaining notes are on the crystal's structure and ground state.", "The gap in r²SCAN+rVV10 is typically 20 to 30% too narrow, by our tests."], "caution": "Some of these results are doubtful; see the notes after them.", "structure": {"cell": {"a": 14.734, "b": 7.474, "c": 13.357}, "sites": [["Cs", "4c", 0.0808, 0.25, 0.0964], ["Cs", "4c", 0.4061, 0.25, 0.0886], ["As", "4c", 0.2896, 0.25, 0.434], ["As", "4c", 0.4852, 0.25, 0.7785], ["As", "8d", 0.2439, 0.5812, 0.2275], ["Se", "4c", 0.0945, 0.25, 0.5936], ["Se", "4c", 0.3918, 0.25, 0.57], ["Se", "8d", 0.1151, 0.5117, 0.3372], ["Se", "8d", 0.1396, 0.0085, 0.8545]], "relaxed_in": "r²SCAN+rVV10", "starting_structure": "a calculated one from the Materials Project"}, "values": {"host_band_gap_eV": 2.08, "stable_charges": [1, 0, -1], "transition_levels": [{"charges": "+1/0", "above_valence_band_eV": 1.54, "below_conduction_band_eV": 0.54}, {"charges": "0/-1", "above_valence_band_eV": 1.68, "below_conduction_band_eV": 0.4}]}, "ground_state": {"method": "r²SCAN+rVV10", "program": "our DFT code", "energy_above_hull_meV_per_atom": 0, "magnetic_order": "none"}, "notes_on_the_results": {"notes": ["VASP then ran HSE06 on four of the defect's structures and on the perfect cell, with the atoms held. Those are the states that were stable in r²SCAN or might become so, and the hybrid hasn't tested any other charge. The valence-band top is the perfect cell's highest level, moved by r²SCAN's step from its k-point to the true top, and the gap of 2.1 eV is HSE06's by our DFT code.", "As the Fermi level rises through the gap, the defect's charge goes from +1 to 0, then −1. (+1/0) lies 1.54 eV above the valence-band top and 0.54 eV below the conduction-band bottom. (0/−1) lies 1.68 eV above the valence-band top and 0.40 eV below the conduction-band bottom.", "Counting from the valence-band top, the study from r²SCAN+rVV10's energies, in the same gap, has (+1/0) at 1.30 eV; (0/−1) unsettled at 1.61 eV. That study's energy at a charge of 0 isn't plain r²SCAN's, whose self-interaction tends to spread a carrier. The trapped electron's energy is taken from its orbital, as calculated in the same structure without that carrier.", "At a charge of +1, it has 1 As at 1.86 Å, where Se had 2 As at 2.45 Å (of which 1 As is now 3.58 Å away), and lies 1.0 Å off the site. At a charge of 0, with one unpaired electron and 84% of the atoms' spin on one As and one Se, it has 1 As at 1.85 Å, where Se had 2 As at 2.45 Å (of which 1 As is now 3.39 Å away), and lies 1.0 Å off the site. At a charge of −1, it has 1 As at 1.87 Å, where Se had 2 As at 2.45 Å (of which 1 As is now 3.08 Å away), and lies 0.8 Å off the site, and 2 Se atoms have moved 0.8 Å off their sites.", "With self-interaction taken out, the study in r²SCAN traps an electron 0.78 eV from the conduction-band bottom, at a charge of 0. Methods can differ by half an eV or more on such a carrier, even on one structure.", "The charge 0 is stable by only 0.07 eV, which is within this method's error, so it may not be stable at all."], "on_the_method": {"known_error": "Twenty donors' levels were 0.13 eV from measured ones on average, but the eight deeper than 0.1 eV were 0.3 off and the worst 1.2."}}, "run_times": {"this_property": ["Our DFT code, r²SCAN single point, 2 runs (48 atoms): 22 s (12 k-points) and 33 s (45 k-points) on 16 vCPUs (AMD EPYC).", "Our DFT code, r²SCAN single point with band energies, 3 runs (48 atoms): from 36 s (16 k-points, bands at 4 k-points) to 1.9 min (12 k-points, bands at 57 k-points) on 16 vCPUs (AMD EPYC), summing to 4.0 min.", "Our DFT code, HSE06 single point with band energies (48 atoms, 4 k-points, bands at 3 k-points): 1.9 h on 32 vCPUs (AMD EPYC).", "Our DFT code, r²SCAN DFPT Γ-point phonons, permittivity and Born charges with their ground state (48 atoms, 12 k-points, further k-points of its own for the field's response): 8.6 min on 16 vCPUs (AMD EPYC).", "pydefect, finite-size charge corrections, 23 runs: 2 to 6 s each on 4 vCPUs, summing to 64 s.", "Its runs, timed or not, include those on the perfect crystal, and the semilocal search for the defect's structures."]}}